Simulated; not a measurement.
{"formula": "Lu", "space_group": "P6_3/mmc", "property": "sound speeds, the Debye temperature, and rough estimates of the thermal conductivity", "method": {"name": "Christoffel's equation for sound, starting from the crystal as relaxed in vdW-DF3-opt2", "program": "VASP 6.6.1", "run_in": "vdW-DF3-opt2", "by_quantity": ["Debye temperature, longitudinal speed of sound, transverse speed of sound: vdW-DF3-opt2, from the elastic constants"], "in_general": "The elastic constants, from strained cells in the ground state's own method, give the speeds and the Debye temperature. Cahill's model gives the conductivity of a glass, and Slack's formula a rough one for the crystal, with no scattering calculated and the anharmonicity guessed from Poisson's ratio. In our test on 51 measured crystals, with r²SCAN's elastic constants, Slack's was typically off by a factor of 2.6, either way. The ground state's own program gives the stresses. Our own scripts fit the elastic constants to them, and apply the published formulas."}, "values": {"longitudinal_sound_speed_of_a_polycrystal_in_km/s": 3.04, "shear_sound_speed_of_a_polycrystal_in_km/s": 1.82, "Debye_mean_of_the_sound_speeds_in_km/s": 2.01, "highest_sound_speed_in_any_direction_in_km/s": 3.12, "lowest_sound_speed_in_any_direction_in_km/s": 1.78, "acoustic_impedance_of_a_polycrystal_in_MRayl": 31.7, "Debye_temperature_from_the_elastic_constants_in_K": 198, "least_lattice_thermal_conductivity_at_300_K_by_Cahill's_model_in_W/(m_K)": 0.39, "lattice_thermal_conductivity_at_300_K_by_Slack's_formula_in_W/(m_K)": null}, "structure": {"cell": {"a": 3.459, "c": 5.374}, "sites": [["Lu", "2c", "1/3", "2/3", 0.25]], "relaxed_in": "vdW-DF3-opt2", "starting_structure": "a measured one from the Crystallography Open Database"}, "notes_on_the_results": {"notes": ["Sound, from the elastic constants by VASP's vdW-DF3-opt2: in a polycrystal 3.04 km/s lengthwise and 1.82 in shear, from a bulk modulus of 50.3 GPa, a shear modulus of 34.5 GPa and a density of 10.43 g/cm³. Its acoustic impedance is 31.7 MRayl.", "The three waves' speeds in km/s are 3.05, 1.81 and 1.78 along a; 3.12, 1.78 and 1.78 along c. Over all directions they range from 1.78 to 3.12.", "Debye temperature: 198 K, from a mean speed of 2.01 km/s, which is over the single crystal's directions and weights the slowest waves most.", "Cahill's model gives 0.39 W/(m K) at 300 K for the conductivity that its lattice would have as a glass, which is roughly the least that it could have.", "In vdW-DF3-opt2 it is a metal, whose electrons carry and scatter heat, so Slack's estimate is left out."]}, "run_times": {"this_calculation": ["The learned potential PET-OMat, finite-difference Hessian to precondition DFT's relaxation, 4 runs (2 atoms): 1 to 13 s each on 4 vCPUs (Intel Xeon), summing to 27 s.", "VASP, vdW-DF3-opt2 relaxation in a fixed cell for the elastic constants, 4 runs (2 atoms, 8,640 k-points): from 82 s (1 step) to 19 min (2 steps) on 16 vCPUs, summing to 33 min.", "Together these used 8.9 vCPU-hours."]}}